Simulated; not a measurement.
{"formula": "ZnBeGe2N4", "space_group": "I-4", "property": "lattice thermal conductivity", "of": {"temperature_K": 300}, "method": {"name": "the phonons' Boltzmann equation with three-phonon, four-phonon and isotope scattering, and wave-like tunnelling between branches, on forces from r²SCAN", "program": "The DFT code, phono3py 4.13 and FourPhonon 1.3, with our own scripts for the force constants", "known_error": "In our test of r²SCAN near 300 K on 44 crystals that are bonded in three dimensions, it lay typically 13% above single crystals' measured values and 50% above polycrystals', and one in ten was off by a factor of 2."}, "notes": ["Zn and Be are ordered here on sites with like surroundings, over which a real sample may mix them at random. The conductivity is the ordered model's. Scattering by disorder is left out, so the disordered alloy's may be several times lower, above all where it mixes unlike masses.", "The conductivity is a mean over directions, for the perfect lattice as it is at 0 K, whether or not that survives to this temperature.", "The force constants were fitted to the forces in 178 randomly displaced supercells, with Born charges found by perturbation theory with r²SCAN.", "The strongest bonds set the cubic forces' share, which says little of a loosely held atom.", "The carriers' medians are weighted by the heat that each mode carries, and that of the free path needn't be the product of the other two. These medians follow whichever modes still carry the heat, so more scattering can raise them.", "Branches are counted from the lowest at each wavevector.", "The phonons' mesh has 1,210 wavevectors, and a listed mode's share of the heat is that of all its equivalent wavevectors together. The modes nearest Γ also stand for the longer waves that the mesh misses, so their shares, and those of the lowest frequencies, depend on the mesh.", "The grains' walls are taken to scatter every phonon. The values by axis within one grain have the bulk crystal's tunnelling.", "An element's sites are numbered in the order in which the structure lists them.", "Wavevectors q are in the reciprocal axes of the conventional cell.", "The remaining notes are on the crystal's structure and ground state.", "The gap in r²SCAN is typically 20 to 30% too narrow, by our tests."], "values": {"conductivity_W_per_m_K": 51, "conductivity_by_axis_W_per_m_K": {"a": 47, "b": 47, "c": 58}, "isotopically_pure_conductivity_W_per_m_K": 60, "conductivity_in_100_nm_grains_W_per_m_K": 18, "conductivity_by_axis_within_one_100_nm_grain_W_per_m_K": {"a": 18, "b": 18, "c": 18}, "frequency_below_which_heat_is_carried_in_100_nm_grains_cm-1": {"50%": 127, "90%": 220}, "percent_of_heat_by_the_lowest_three_branches_in_100_nm_grains": 81, "lattice_thermal_diffusivity_mm2_per_s": 19, "isochoric_heat_capacity_MJ_per_m3_K": 2.64, "heat_carriers": {"median_free_path_nm": 200, "median_speed_km_per_s": 4.2, "median_lifetime_ps": 42, "percent_of_heat_capacity_that_carries_half_the_heat": 1.1}, "frequency_below_which_heat_is_carried_cm-1": {"50%": 96, "90%": 164}, "percent_of_heat_by_frequency_cm-1": {"0 to 50": 15, "50 to 75": 20, "75 to 100": 19, "100 to 125": 18, "125 to 150": 14, "150 to 175": 6, "175 to 200": 2, "200 to 225": 2, "over 225": 4}, "percent_of_heat_by_branch": {"1": 40, "2": 26, "3": 26, "4": 2, "5": 1, "6": 2, "7 to 24": 3}, "modes_that_carry_the_most_heat": [{"branch": 1, "at": "q = (1/11, 0, 1/5)", "equivalent_wavevectors": 8, "frequency_cm-1": 39, "speed_km_per_s": 3.8, "lifetime_ps": 340, "percent_of_heat": 5.1}, {"branch": 3, "at": "q = (1/11, 0, 0)", "equivalent_wavevectors": 4, "frequency_cm-1": 50, "speed_km_per_s": 7.1, "lifetime_ps": 150, "percent_of_heat": 4.4}, {"branch": 3, "at": "q = (1/11, 0, 1/5)", "equivalent_wavevectors": 8, "frequency_cm-1": 86, "speed_km_per_s": 7.8, "lifetime_ps": 54, "percent_of_heat": 3.5}, {"branch": 3, "at": "q = (0, 0, 1/5)", "equivalent_wavevectors": 2, "frequency_cm-1": 58, "speed_km_per_s": 7.3, "lifetime_ps": 150, "percent_of_heat": 2.7}, {"branch": 1, "at": "q = (1/11, 0, 0)", "equivalent_wavevectors": 4, "frequency_cm-1": 35, "speed_km_per_s": 5.0, "lifetime_ps": 180, "percent_of_heat": 2.6}, {"branch": 2, "at": "q = (1/11, 0, 0)", "equivalent_wavevectors": 4, "frequency_cm-1": 38, "speed_km_per_s": 5.4, "lifetime_ps": 130, "percent_of_heat": 2.2}, {"branch": 2, "at": "q = (1/11, 1/11, 1/5)", "equivalent_wavevectors": 8, "frequency_cm-1": 53, "speed_km_per_s": 4.2, "lifetime_ps": 130, "percent_of_heat": 2.1}, {"branch": 1, "at": "q = (1/11, 1/11, 1/5)", "equivalent_wavevectors": 8, "frequency_cm-1": 52, "speed_km_per_s": 4.0, "lifetime_ps": 110, "percent_of_heat": 1.7}], "heat_capacity_weighted_anharmonic_linewidth_percent_of_frequency": 0.34, "cubic_forces_at_classical_thermal_displacements_percent_of_harmonic": 13, "four_phonon_percent_of_heat_carrying_phonons_scattering": 2, "tunnelling_percent_of_conductivity": 0}, "structure": {"cell": {"a": 4.352, "c": 8.648}, "sites": [["Zn", "2a", 0, 0, 0], ["Be", "2c", 0, 0.5, 0.25], ["Ge", "2b", 0, 0, 0.5], ["Ge", "2d", 0, 0.5, 0.75], ["N", "8g", 0.2286, 0.2429, 0.3658]], "relaxed_in": "r²SCAN", "starting_structure": "a calculated one from the Open Quantum Materials Database"}, "ground_state": {"method": "r²SCAN", "program": "dft", "energy_above_hull_meV_per_atom": 38, "magnetic_order": "none"}, "notes_on_the_results": {"notes": ["The conductivity would be 2% higher without four-phonon scattering, and unchanged in the relaxation-time approximation.", "Our own correction for the longest sound waves, which phono3py's mesh samples poorly, gives 13% of the conductivity.", "By the fitted force constants, the lowest optical mode at Γ is 202 cm⁻¹, moving the atoms mostly along c, with 67% of its kinetic energy on Zn and 29% on Ge (26% on Ge1); and the lowest mode of the waves that double the cell, at q = (1/2, 0, 1/2), is 138 cm⁻¹, with 52% of its kinetic energy on Ge (33% on Ge2 and 19% on Ge1), 37% on Zn and 11% on N.", "A separate calculation of its harmonic spectrum, by frozen waves, found no imaginary mode at its own wavevectors."]}, "run_times": {"this_property": ["Drawing of randomly displaced supercells: 2 s on 4 vCPUs (AMD EPYC).", "r²SCAN single point, 182 runs: from 4 s (24 atoms, 9 k-points) to 23 s (40 atoms, 16 k-points) on 4 vCPUs (AMD EPYC), summing to 34 min.", "r²SCAN DFPT permittivity and Born charges with their ground state (8 atoms, 6×6×6 k-mesh, further k-points of its own for the field's response): 12 s on 16 vCPUs (AMD EPYC).", "phono3py and FourPhonon, phonon Boltzmann transport with three-phonon scattering and randomly sampled four-phonon processes, after a fit of force constants to given forces (8 atoms, 1,210 three-phonon q-points): 3.0 min on 16 vCPUs (Intel Xeon).", "Together these used 3.2 vCPU-hours."]}}